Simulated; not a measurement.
{"subject": "A step of wet etching: the Si–H bond of Si(SiH₃)(NH₂)(OH)–H, attacked in water by HF, with 3 further water molecules", "context": "The cluster is a free molecule that stands for one site of silicon with nitrogen, with no lattice to hold it. The etchant is met in dilute HF. Clusters and etchants are crossed systematically, so this needn't be a workable etch, and one step's rate isn't a film's etch rate.", "cluster_smiles": "N[Si:1](O)([SiH3])[H:2]", "etchant_smiles": "[FH:3]", "numbered_atoms": "1 is the centre, 2 leaves it, and 3 or an atom like it attacks. Protons on N, O, S and halogens are free to move, so the names are of the starting forms.", "total_charge": 0, "method": {"search": "A learned potential (OrbMol-v2), with a correction for the solvent that we fitted to DFT, searched at random for the complexes, intermediates and saddles, with protons passing directly or by way of the other molecules. It kept only paths on which the named etchant breaks the named bond, though a water may bind the centre too, and which leave the cluster's other bonds whole. So an attack by another of the molecules, on another bond or on a capping group may be faster. Most of that search ran on a quicker network that we taught to copy the potential, which then refined the lowest. All structures are closed shells, so no path by way of radicals, or of the solid's own electrons and holes, was searched.", "structures_and_vibrations": "B3LYP-D4 in PySCF, in a C-PCM continuum of water with SMD's radii (but at least 2 Å for metals), then converged the lowest candidates, followed each saddle downhill to both its ends by relaxations in short steps, and gave the vibrations, by differences of its forces. Its basis is def2-SVP on H to F, and def2-TZVP on heavier atoms without the main groups' f functions, with diffuse functions on N, chalcogens and halogens. Every structure, vibration and energy here is from DFT or beyond. ", "energies": "Final energies are single points by PySCF, in the def2-TZVPD basis with density fitting, in SMD's continuum of water at 25 °C, with SMD18's radii for Br and I and at least 2 Å for each metal. Elements past Kr have def2's scalar-relativistic core potentials, and there is no other relativity, no spin–orbit coupling and no counterpoise correction. The second continuum is C-PCM, with 1.2 times the van der Waals radii (1.32 Å for H, and at least 2.4 Å for metals) and no surface tensions. The values in a vacuum are on the same structures. There most ions with two or more negative charges don't bind their last electrons, which only the basis holds in. CCSD(T) is a composite estimate of its basis limit in a vacuum, with ωB97M-V's solvation energy added: Hartree–Fock in quadruple zeta, MP2's correlation extrapolated from triple and quadruple zeta (both by PySCF), and Psi4's DLPNO-CCSD(T) less its local MP2 in triple zeta, with its normal cut-offs, but for a tight one on pairs and looser ones on triples. The bases are jun-cc-pV(n+d)Z for H, B to F and Al to Cl, cc-pwCVnZ for the d block, and aug-cc-pwCVnZ less its highest diffuse shell for the heavier p block, with core potentials from Cu on. The d block's outer cores and the heavier p block's d shells are correlated, and other cores are frozen. On 14 small reactions of ours, the local approximation was 0.014 eV (0.6% of their mean size) from canonical CCSD(T) on average, and at most 0.04 eV (3%), and bound every complex a little too weakly.", "charges_and_bond_orders": "Charges, Wiberg's bond orders (both in intrinsic atomic orbitals) and frontier levels are ωB97M-V's in SMD. Atoms are numbered by their lines in that point's own structure, and angles are in degrees.", "free_energies": "A free energy adds to each method's energy the zero-point and thermal terms of a rigid rotor and harmonic oscillator, with Grimme's free-rotor entropy for soft modes, at 1 mol/L. Each state is the lowest arrangement that was found for it, with no symmetry number or entropy of conformers, so values are for one bond. Changes of conformer and of hydrogen bonds, the moves of protons away from an intermediate's centre or within the reactants' and products' complexes, and a metal's uptake of water are all taken to be fast.", "barriers_and_rates": "The barrier is the largest rise in free energy along the path, from the separate reactants, their complex, or any intermediate that is reached before that rise's top. B3LYP-D4, with estimated thermal terms, judges which minima off the path are so reached. But where such a minimum seemed deep enough to raise the barrier, and its way in lay within about 30 kJ/mol of that top, ωB97M-V at 25 °C settles it for all methods. Every method's barrier is along the path that is lowest by ωB97M-V, which needn't be its own lowest. Rates are Eyring's, with no tunnelling or recrossing. The continuum is that of pure water at 25 °C at every temperature, which is a rough stand-in for a hot or concentrated bath, and its own entropy is counted in the energy. Bringing molecules together costs a gas's entropy here, so a barrier from the separate reactants probably grows too fast with temperature, by roughly 15 kJ/mol in 100 K, and these rates give no reliable activation energy."}, "known_errors": "These calculations missed their check against measurements, in every method. On 31 measured rates of molecules in water, ωB97M-V's barriers are 13 kJ/mol (17%) off on average, which is over a hundredfold in rate. It orders 49 of 53 clearly different pairs of molecules' rates rightly, but its differences are about as far off as the measured ones are large. Against 19 etch rates of Si, Ge and their compounds, each taken as one site's barrier, it's 27 kJ/mol (30%) off, and orders only 16 of 21 clear pairs rightly, so it doesn't predict selectivities. Its 22 activation energies are 30 kJ/mol (51%) too low on average. No molecule tested an oxidation, fluoride's attack on Si, or any bond of Si or Ge but Si–O, and nothing tested HfO₂, ZrO₂, a low-k film or any III–V compound but AlN. For Si–Si and Si–H bonds, ωB97M-V's barriers are 4 kJ/mol (5%) off on average against five etch rates of silicon, in baths with no oxidant. In our own tests, three new searches in place of the one, with an earlier and less thorough way of following them up, moved 102 barriers by 4 kJ/mol (6%) on average, 13 of them by over 10, and by at most 26. Converging and vibrating the structures again in a triple-zeta basis on every atom moved 21 smaller cases' barriers by 1.2 kJ/mol (1.4%) on average, and by at most 4. The forces leave out the grid's response. Adding it, on a finer grid, moved 34 structures' free energies by 0.3 kJ/mol on average (0.4% of a typical barrier), and by at most 3.", "separate_reactants": {"about": "The zero of every level is the cluster alone at 1 mol/L, and the etchant together with its waters at 1 mol/L, each in the continuum.", "cluster": {"centre": "Si2", "centre's_charge": 1.16, "centre's_neighbours": [{"atoms": "Si2–H7", "group": "H, which leaves", "length_ang": 1.481, "bond_order": 0.9, "charge": -0.18}, {"atoms": "Si2–N1", "group": "NH₂", "length_ang": 1.712, "bond_order": 0.89, "charge": -1.04, "hydrogen_bonds_accepted": 0, "angle_from_the_leaving_atom": 108}, {"atoms": "Si2–O3", "group": "OH", "length_ang": 1.674, "bond_order": 0.71, "charge": -0.92, "hydrogen_bonds_accepted": 0, "angle_from_the_leaving_atom": 102}, {"atoms": "Si2–Si4", "group": "SiH₃", "length_ang": 2.35, "bond_order": 0.94, "charge": 0.32, "angle_from_the_leaving_atom": 114}], "highest_filled_eV": -9.771, "lowest_empty_eV": 0.969}, "etchant_with_its_waters": {"molecules": "HF + 3 H₂O", "highest_filled_eV": -11.694}}, "mechanism": "associative: the centre takes a new group, and the bond breaks afterwards", "lowest_path_found": [{"point": "the reactants' complex", "molecules": "Si₂H₈NO⁺ + F⁻ + 3 H₂O", "free_energy_at_25_C_kJ_per_mol": {"ωB97M-V": 9.7, "PBE0-D3(BJ)": 2.4, "r²SCAN-D4": 0.7, "LC-ωPBE-D3(BJ)": 5.5, "CCSD(T)": 13.5, "ωB97M-V in C-PCM": 11.9}, "energy_without_thermal_terms_by_ωB97M-V_kJ_per_mol": -50.7, "centre": "Si2", "centre's_charge": 1.16, "centre's_neighbours": [{"atoms": "Si2–H5", "group": "H, which leaves", "length_ang": 1.478, "bond_order": 0.91, "charge": -0.15}, {"atoms": "Si2–N1", "group": "NH₃", "length_ang": 1.841, "bond_order": 0.61, "charge": -0.81, "hydrogen_bonds_accepted": 0, "angle_from_the_leaving_atom": 105}, {"atoms": "Si2–O3", "group": "OH", "length_ang": 1.624, "bond_order": 0.85, "charge": -0.94, "hydrogen_bonds_accepted": 0, "angle_from_the_leaving_atom": 109}, {"atoms": "Si2–Si4", "group": "SiH₃", "length_ang": 2.35, "bond_order": 0.94, "charge": 0.35, "angle_from_the_leaving_atom": 114}]}, {"point": "saddle 1", "what": "Between the two ends of its descents, Si2–F6 forms and Si2–O9 forms.", "unstable_mode_per_cm": "165i", "that_mode_mostly_changes": ["Si2–F6"], "free_energy_at_25_C_kJ_per_mol": {"ωB97M-V": 45.2, "PBE0-D3(BJ)": 51.9, "r²SCAN-D4": 43.6, "LC-ωPBE-D3(BJ)": 47.7, "CCSD(T)": 55.4, "ωB97M-V in C-PCM": 48.8}, "energy_without_thermal_terms_by_ωB97M-V_kJ_per_mol": -24.4, "centre": "Si2", "centre's_charge": 1.16, "centre's_neighbours": [{"atoms": "Si2–H5", "group": "H, which leaves", "length_ang": 1.478, "bond_order": 0.84, "charge": -0.21}, {"atoms": "Si2–N1", "group": "NH₃", "length_ang": 1.948, "bond_order": 0.49, "charge": -0.76, "hydrogen_bonds_accepted": 0, "angle_from_the_leaving_atom": 91}, {"atoms": "Si2–O3", "group": "OH", "length_ang": 1.687, "bond_order": 0.7, "charge": -0.92, "hydrogen_bonds_accepted": 0, "angle_from_the_leaving_atom": 153}, {"atoms": "Si2–Si4", "group": "SiH₃", "length_ang": 2.363, "bond_order": 0.91, "charge": 0.3, "angle_from_the_leaving_atom": 106}, {"atoms": "Si2–F6", "group": "F", "length_ang": 2.294, "bond_order": 0.17, "charge": -0.67, "hydrogen_bonds_accepted": 2, "angle_from_the_leaving_atom": 76}, {"atoms": "Si2–O9", "group": "OH₂", "length_ang": 2.066, "bond_order": 0.33, "charge": -0.7, "hydrogen_bonds_accepted": 0, "angle_from_the_leaving_atom": 82}]}, {"point": "intermediate 1", "what": "an adduct", "molecules": "Si₂H₁₀NO₂F + 2 H₂O", "free_energy_at_25_C_kJ_per_mol": {"ωB97M-V": 4.7, "PBE0-D3(BJ)": 12.6, "r²SCAN-D4": 3.9, "LC-ωPBE-D3(BJ)": 10.6, "CCSD(T)": 11.8, "ωB97M-V in C-PCM": 4.7}, "energy_without_thermal_terms_by_ωB97M-V_kJ_per_mol": -64.7, "centre": "Si2", "centre's_charge": 1.28, "centre's_neighbours": [{"atoms": "Si2–H5", "group": "H, which leaves", "length_ang": 1.514, "bond_order": 0.78, "charge": -0.28}, {"atoms": "Si2–N1", "group": "NH₃", "length_ang": 2.024, "bond_order": 0.4, "charge": -0.76, "hydrogen_bonds_accepted": 0, "angle_from_the_leaving_atom": 85}, {"atoms": "Si2–O3", "group": "OH₂", "length_ang": 2.099, "bond_order": 0.29, "charge": -0.72, "hydrogen_bonds_accepted": 0, "angle_from_the_leaving_atom": 81}, {"atoms": "Si2–Si4", "group": "SiH₃", "length_ang": 2.4, "bond_order": 0.84, "charge": 0.23, "angle_from_the_leaving_atom": 93}, {"atoms": "Si2–F6", "group": "F", "length_ang": 1.705, "bond_order": 0.49, "charge": -0.65, "hydrogen_bonds_accepted": 0, "angle_from_the_leaving_atom": 95}, {"atoms": "Si2–O9", "group": "OH", "length_ang": 1.738, "bond_order": 0.59, "charge": -0.89, "hydrogen_bonds_accepted": 1, "angle_from_the_leaving_atom": 166}]}, {"point": "saddle 2", "what": "Between the two ends of its descents, Si2–H5 breaks, H19 moves from O7 to H5, H20 moves from O8 to O9 and H22 moves from O9 to O7.", "unstable_mode_per_cm": "828i", "that_mode_mostly_changes": ["H5–H19", "O7–H19"], "free_energy_at_25_C_kJ_per_mol": {"ωB97M-V": 56.8, "PBE0-D3(BJ)": 53.2, "r²SCAN-D4": 36.0, "LC-ωPBE-D3(BJ)": 57.7, "CCSD(T)": 70.5, "ωB97M-V in C-PCM": 65.3}, "energy_without_thermal_terms_by_ωB97M-V_kJ_per_mol": -0.1, "centre": "Si2", "centre's_charge": 1.42, "centre's_neighbours": [{"atoms": "Si2–H5", "group": "H, which leaves", "length_ang": 1.671, "bond_order": 0.42, "charge": -0.29}, {"atoms": "Si2–N1", "group": "NH₃", "length_ang": 2.049, "bond_order": 0.39, "charge": -0.76, "hydrogen_bonds_accepted": 0, "angle_from_the_leaving_atom": 79}, {"atoms": "Si2–O3", "group": "OH", "length_ang": 1.736, "bond_order": 0.61, "charge": -0.95, "hydrogen_bonds_accepted": 0, "angle_from_the_leaving_atom": 169}, {"atoms": "Si2–Si4", "group": "SiH₃", "length_ang": 2.398, "bond_order": 0.83, "charge": 0.23, "angle_from_the_leaving_atom": 90}, {"atoms": "Si2–F6", "group": "F", "length_ang": 1.725, "bond_order": 0.47, "charge": -0.66, "hydrogen_bonds_accepted": 0, "angle_from_the_leaving_atom": 84}, {"atoms": "Si2–O8", "group": "OH", "length_ang": 1.767, "bond_order": 0.57, "charge": -0.89, "hydrogen_bonds_accepted": 1, "angle_from_the_leaving_atom": 92}], "other_changing_bonds": [{"atoms": "H5–H19", "length_ang": 1.037, "bond_order": 0.33}, {"atoms": "O7–H19", "length_ang": 1.179, "bond_order": 0.47}, {"atoms": "O7–H22", "length_ang": 1.033, "bond_order": 0.64}, {"atoms": "O9–H22", "length_ang": 1.531, "bond_order": 0.19}]}, {"point": "the products' complex", "molecules": "Si₂H₈NO₂F + H₂ + 2 H₂O", "free_energy_at_25_C_kJ_per_mol": {"ωB97M-V": -125.7, "PBE0-D3(BJ)": -110.9, "r²SCAN-D4": -128.4, "LC-ωPBE-D3(BJ)": -121.0, "CCSD(T)": -124.9, "ωB97M-V in C-PCM": -122.7}, "energy_without_thermal_terms_by_ωB97M-V_kJ_per_mol": -171.0, "centre": "Si2", "centre's_charge": 1.53, "centre's_neighbours": [{"atoms": "Si2–H5", "group": "H₂, which leaves", "length_ang": 3.642, "bond_order": 0, "charge": -0.01}, {"atoms": "Si2–N1", "group": "NH₃", "length_ang": 1.999, "bond_order": 0.42, "charge": -0.77, "hydrogen_bonds_accepted": 0}, {"atoms": "Si2–O3", "group": "OH", "length_ang": 1.68, "bond_order": 0.7, "charge": -0.89, "hydrogen_bonds_accepted": 1}, {"atoms": "Si2–Si4", "group": "SiH₃", "length_ang": 2.352, "bond_order": 0.89, "charge": 0.29}, {"atoms": "Si2–F6", "group": "F", "length_ang": 1.724, "bond_order": 0.49, "charge": -0.65, "hydrogen_bonds_accepted": 0}, {"atoms": "Si2–O8", "group": "OH", "length_ang": 1.683, "bond_order": 0.69, "charge": -0.88, "hydrogen_bonds_accepted": 1}]}], "another_path": {"mechanism": "associative: the centre takes a new group, and the bond breaks afterwards", "points": ["the reactants' complex", {"point": "saddle 3", "what": "Between the two ends of its descents, Si2–F6 forms and H16 moves from F6 to O8.", "unstable_mode_per_cm": "148i", "that_mode_mostly_changes": ["Si2–F6", "F6–H16"], "free_energy_at_25_C_kJ_per_mol": {"ωB97M-V": 59.7, "PBE0-D3(BJ)": 58.5, "r²SCAN-D4": 48.9, "LC-ωPBE-D3(BJ)": 63.3, "CCSD(T)": 68.7, "ωB97M-V in C-PCM": 62.9}, "energy_without_thermal_terms_by_ωB97M-V_kJ_per_mol": -6.2, "centre": "Si2", "centre's_charge": 1.17, "centre's_neighbours": [{"atoms": "Si2–H5", "group": "H, which leaves", "length_ang": 1.512, "bond_order": 0.83, "charge": -0.25}, {"atoms": "Si2–N1", "group": "NH₂", "length_ang": 1.749, "bond_order": 0.79, "charge": -0.99, "hydrogen_bonds_accepted": 1, "angle_from_the_leaving_atom": 98}, {"atoms": "Si2–O3", "group": "OH", "length_ang": 1.697, "bond_order": 0.69, "charge": -0.87, "hydrogen_bonds_accepted": 1, "angle_from_the_leaving_atom": 98}, {"atoms": "Si2–Si4", "group": "SiH₃", "length_ang": 2.342, "bond_order": 0.93, "charge": 0.33, "angle_from_the_leaving_atom": 104}, {"atoms": "Si2–F6", "group": "F", "length_ang": 2.19, "bond_order": 0.18, "charge": -0.64, "hydrogen_bonds_accepted": 1, "angle_from_the_leaving_atom": 179}], "other_changing_bonds": [{"atoms": "F6–H16", "length_ang": 1.318, "bond_order": 0.27}, {"atoms": "O8–H16", "length_ang": 1.081, "bond_order": 0.56}]}, {"point": "intermediate 2", "what": "an adduct", "molecules": "Si₂H₇NOF⁻ + H₃O⁺ + 2 H₂O", "free_energy_at_25_C_kJ_per_mol": {"ωB97M-V": 51.6, "PBE0-D3(BJ)": 47.8, "r²SCAN-D4": 38.7, "LC-ωPBE-D3(BJ)": 55.5, "CCSD(T)": 58.5, "ωB97M-V in C-PCM": 57.0}, "energy_without_thermal_terms_by_ωB97M-V_kJ_per_mol": -17.9, "centre": "Si2", "centre's_charge": 1.23, "centre's_neighbours": [{"atoms": "Si2–H5", "group": "H, which leaves", "length_ang": 1.54, "bond_order": 0.77, "charge": -0.31}, {"atoms": "Si2–N1", "group": "NH₂", "length_ang": 1.764, "bond_order": 0.76, "charge": -0.99, "hydrogen_bonds_accepted": 1, "angle_from_the_leaving_atom": 93}, {"atoms": "Si2–O3", "group": "OH", "length_ang": 1.737, "bond_order": 0.62, "charge": -0.85, "hydrogen_bonds_accepted": 1, "angle_from_the_leaving_atom": 91}, {"atoms": "Si2–Si4", "group": "SiH₃", "length_ang": 2.365, "bond_order": 0.89, "charge": 0.29, "angle_from_the_leaving_atom": 97}, {"atoms": "Si2–F6", "group": "F", "length_ang": 1.816, "bond_order": 0.37, "charge": -0.64, "hydrogen_bonds_accepted": 1, "angle_from_the_leaving_atom": 176}]}, {"point": "saddle 4", "what": "Between the two ends of its descents, Si2–H5 breaks and H22 moves from O9 to H5.", "unstable_mode_per_cm": "1039i", "that_mode_mostly_changes": ["O9–H22", "H5–H22"], "free_energy_at_25_C_kJ_per_mol": {"ωB97M-V": 64.2, "PBE0-D3(BJ)": 55.0, "r²SCAN-D4": 40.2, "LC-ωPBE-D3(BJ)": 66.9, "CCSD(T)": 71.7, "ωB97M-V in C-PCM": 66.4}, "energy_without_thermal_terms_by_ωB97M-V_kJ_per_mol": 8.9, "centre": "Si2", "centre's_charge": 1.4, "centre's_neighbours": [{"atoms": "Si2–H5", "group": "H, which leaves", "length_ang": 1.737, "bond_order": 0.38, "charge": -0.28}, {"atoms": "Si2–N1", "group": "NH₂", "length_ang": 1.748, "bond_order": 0.77, "charge": -1.01, "hydrogen_bonds_accepted": 1, "angle_from_the_leaving_atom": 87}, {"atoms": "Si2–O3", "group": "OH", "length_ang": 1.691, "bond_order": 0.68, "charge": -0.88, "hydrogen_bonds_accepted": 1, "angle_from_the_leaving_atom": 86}, {"atoms": "Si2–Si4", "group": "SiH₃", "length_ang": 2.343, "bond_order": 0.89, "charge": 0.3, "angle_from_the_leaving_atom": 81}, {"atoms": "Si2–F6", "group": "F", "length_ang": 1.706, "bond_order": 0.49, "charge": -0.65, "hydrogen_bonds_accepted": 0, "angle_from_the_leaving_atom": 179}], "other_changing_bonds": [{"atoms": "H5–H22", "length_ang": 1.027, "bond_order": 0.37}, {"atoms": "O9–H22", "length_ang": 1.214, "bond_order": 0.44}]}, "the products' complex"]}, "other_minima": [{"point": "intermediate 3", "what": "an adduct", "molecules": "Si₂H₈NOF + 3 H₂O", "free_energy_at_25_C_kJ_per_mol": {"ωB97M-V": -40.9, "PBE0-D3(BJ)": -36.9, "r²SCAN-D4": -42.5, "LC-ωPBE-D3(BJ)": -38.6, "CCSD(T)": -39.2, "ωB97M-V in C-PCM": -40.4}, "energy_without_thermal_terms_by_ωB97M-V_kJ_per_mol": -104.4, "centre": "Si2", "centre's_charge": 1.25, "centre's_neighbours": [{"atoms": "Si2–H5", "group": "H, which leaves", "length_ang": 1.484, "bond_order": 0.86, "charge": -0.21}, {"atoms": "Si2–N1", "group": "NH₃", "length_ang": 2.059, "bond_order": 0.39, "charge": -0.77, "hydrogen_bonds_accepted": 0, "angle_from_the_leaving_atom": 85}, {"atoms": "Si2–O3", "group": "OH", "length_ang": 1.678, "bond_order": 0.71, "charge": -0.9, "hydrogen_bonds_accepted": 1, "angle_from_the_leaving_atom": 119}, {"atoms": "Si2–Si4", "group": "SiH₃", "length_ang": 2.357, "bond_order": 0.91, "charge": 0.29, "angle_from_the_leaving_atom": 122}, {"atoms": "Si2–F6", "group": "F", "length_ang": 1.728, "bond_order": 0.47, "charge": -0.66, "hydrogen_bonds_accepted": 0, "angle_from_the_leaving_atom": 93}]}], "net_reaction": {"about": "That bond's reaction with the neutral reagent, between separate molecules in the continuum with no explicit water, each at 1 mol/L but for water, which is pure. Against eight measured equilibria, ωB97M-V's net reactions are 28 kJ/mol (109%) too favourable for the four in which HF replaces a borate's OH, and 6 (47%) off on average for the rest. Against the NBS tables (Wagman et al., J. Phys. Chem. Ref. Data 11, Suppl. 2, 1982), ωB97M-V in SMD hydrates a lone HF 14 kJ/mol (43%) too weakly, and a water 4 kJ/mol (16%) too strongly, which by itself makes the side with HF too high.", "smiles": "F + N[SiH](O)[SiH3] >> N[Si](O)(F)[SiH3] + [H][H]", "free_energy_at_25_C_kJ_per_mol": {"ωB97M-V": -125.7, "PBE0-D3(BJ)": -115.9, "r²SCAN-D4": -132.7, "LC-ωPBE-D3(BJ)": -120.7, "CCSD(T)": -123.8, "ωB97M-V in C-PCM": -130.3}, "energy_without_thermal_terms_by_ωB97M-V_kJ_per_mol": -120.5}, "other_saddles_or_held_points": {"about": "These are the structures' own B3LYP-D4 energies, with no thermal terms, above the reactants' complex. None is on the paths above.", "list": [{"between": ["the reactants' complex", "intermediate 3"], "is_a_saddle": true, "energy_kJ_per_mol": 20.6, "changing_bonds_ang": ["Si–F 2.25"]}, {"between": ["the products' complex", "intermediate 3"], "is_a_saddle": true, "energy_kJ_per_mol": 80.8, "changing_bonds_ang": ["Si–H 2.06", "H–H 0.95", "O–H 1.32"]}]}, "starts_in_the_search": 8668, "series": ["Si(SiH₃)(OH)R–H, in which what changes is the group R on the centre", "Si(SiH₃)(NH₂)(OH)–H with each etchant"], "structures_ang": {"the separate cluster": ["N -0.739 -1.439 0.769", "Si -0.156 -0.535 -0.562", "O -1.309 0.124 -1.582", "Si 1.218 1.164 0.304", "H -1.067 -0.982 1.619", "H -1.198 -2.340 0.639", "H 0.556 -1.468 -1.465", "H -1.874 0.830 -1.233", "H 2.437 0.593 0.938", "H 0.485 1.947 1.337", "H 1.648 2.105 -0.766"], "the reactants' complex": ["N 0.213 -1.140 0.763", "Si -1.386 -0.969 -0.132", "O -1.082 -0.030 -1.421", "Si -2.926 -0.078 1.403", "H -1.709 -2.338 -0.588", "F 0.223 2.054 -1.068", "O 2.413 0.963 -1.982", "O 2.280 -1.605 -1.071", "O 0.804 1.551 1.425", "H 0.986 -1.425 0.107", "H 0.498 -0.211 1.162", "H -0.589 0.862 -1.302", "H -4.268 -0.024 0.767", "H -2.508 1.295 1.788", "H -2.991 -0.933 2.617", "H 2.356 -0.685 -1.436", "H 3.169 1.446 -1.616", "H 1.606 1.431 -1.632", "H 2.013 -2.154 -1.823", "H 0.578 1.856 0.504", "H 0.187 -1.817 1.537", "H 0.135 1.952 2.000"], "saddle 1": ["N 0.914 1.647 -0.543", "Si -0.095 0.335 0.484", "O 1.281 -0.432 1.085", "Si -0.632 1.702 2.336", "H -1.237 0.441 -0.448", "F 0.404 -1.141 -1.199", "O -1.611 -2.694 -0.872", "O 1.711 0.127 -3.033", "O -1.248 -1.188 1.268", "H 0.339 2.463 -0.784", "H 1.254 1.257 -1.439", "H 1.116 0.334 -3.769", "H -0.560 0.950 3.622", "H 0.279 2.878 2.478", "H -2.016 2.251 2.237", "H 1.183 -0.462 -2.430", "H -0.790 -2.203 -1.158", "H -1.498 -1.853 0.555", "H 1.621 -1.092 0.460", "H -0.808 -1.700 1.968", "H 1.736 1.999 -0.043", "H -1.343 -3.621 -0.776"], "intermediate 1": ["N -0.006 -1.180 -2.467", "Si 0.778 -0.816 -0.637", "O -1.223 -0.958 -0.019", "Si 1.564 -0.459 1.603", "H 0.701 -2.317 -0.454", "F 2.311 -0.823 -1.381", "O -0.293 2.756 0.874", "O -2.183 0.940 1.570", "O 0.444 0.872 -0.884", "H -1.030 -1.176 -2.450", "H 0.286 -0.527 -3.202", "H -1.596 -0.234 0.571", "H 2.124 0.885 1.962", "H 0.536 -0.730 2.659", "H 2.671 -1.423 1.917", "H -3.049 1.266 1.281", "H 0.069 2.087 0.231", "H 0.410 2.894 1.527", "H -1.405 -1.797 0.433", "H 0.160 1.163 -1.763", "H 0.281 -2.112 -2.779", "H -1.552 1.689 1.408"], "saddle 2": ["N -0.400 2.491 0.137", "Si -0.773 0.566 -0.459", "O -2.475 0.851 -0.275", "Si -0.548 -0.188 1.807", "H 0.891 0.618 -0.608", "F -0.750 1.204 -2.061", "O 2.525 -0.876 -0.562", "O -0.836 -1.086 -1.081", "O 0.981 -2.900 -0.512", "H 0.514 2.611 0.583", "H -1.109 2.823 0.796", "H -2.908 1.151 -1.086", "H -1.388 -1.382 2.142", "H -0.933 0.846 2.825", "H 0.847 -0.583 2.185", "H -0.420 3.125 -0.667", "H 3.009 -0.744 0.273", "H -0.929 -1.118 -2.045", "H 1.665 -0.071 -0.588", "H 0.203 -2.285 -0.692", "H 0.822 -3.283 0.364", "H 2.011 -1.769 -0.479"], "the products' complex": ["N 1.157 -0.777 -0.996", "Si -0.355 -0.867 0.308", "O 0.728 -0.196 1.403", "Si -0.578 -3.199 0.099", "H -1.123 2.517 1.414", "F -1.654 -0.850 1.441", "O 0.099 2.512 -1.563", "O -1.156 0.162 -0.757", "O 1.930 2.261 0.572", "H 0.886 -1.106 -1.929", "H 1.957 -1.345 -0.701", "H 0.360 -0.077 2.292", "H -1.949 -3.537 -0.373", "H 0.389 -3.821 -0.849", "H -0.391 -3.850 1.425", "H 1.509 0.180 -1.113", "H 1.324 2.437 -0.180", "H -0.420 1.712 -1.319", "H -0.517 3.253 -1.456", "H -2.060 0.379 -0.482", "H 1.578 1.431 0.954", "H -1.715 2.781 1.812"], "saddle 3": ["N -1.317 -0.361 1.301", "Si -0.469 -1.319 0.108", "O -0.217 -0.594 -1.405", "Si 1.224 -2.782 0.800", "H -1.609 -2.226 -0.295", "F 1.164 0.033 0.658", "O 0.922 1.633 -2.482", "O 0.792 2.312 0.021", "O -1.768 2.222 0.370", "H -2.190 -0.770 1.635", "H -0.770 -0.030 2.095", "H -0.859 -0.900 -2.064", "H 2.447 -2.658 -0.041", "H 0.801 -4.213 0.724", "H 1.624 -2.535 2.214", "H 0.994 1.304 0.355", "H 1.818 1.461 -2.811", "H 0.575 0.756 -2.178", "H -0.212 2.419 0.169", "H 0.908 2.232 -0.982", "H -1.724 1.276 0.704", "H -2.133 2.741 1.103"], "intermediate 2": ["N 1.098 0.917 1.039", "Si 0.738 0.691 -0.673", "O 0.363 -0.916 -1.213", "Si 0.306 2.503 -2.130", "H 2.219 0.503 -1.048", "F -1.026 0.792 -0.249", "O 0.765 -1.487 2.378", "O -2.766 -0.908 0.807", "O -0.714 -2.434 0.540", "H 0.442 1.478 1.584", "H 2.051 1.211 1.251", "H 1.143 -1.353 -1.586", "H -0.366 3.653 -1.452", "H 1.538 3.061 -2.768", "H -0.597 2.113 -3.256", "H -0.295 -1.896 -0.236", "H 1.623 -1.929 2.468", "H 0.956 -0.610 1.914", "H -2.240 -0.182 0.391", "H -3.504 -1.078 0.202", "H -1.612 -1.968 0.689", "H -0.123 -2.161 1.348"], "saddle 4": ["N 0.323 0.272 -1.859", "Si 1.069 0.536 -0.300", "O 1.089 -0.753 0.794", "Si 1.445 2.678 0.571", "H -0.529 0.858 0.300", "F 2.647 0.219 -0.865", "O -1.300 -2.025 -1.700", "O -0.838 -1.910 2.332", "O -2.161 -0.675 0.407", "H 0.949 0.319 -2.663", "H -0.521 0.809 -2.057", "H -1.978 -1.257 -0.394", "H 0.507 3.639 -0.078", "H 2.824 3.224 0.409", "H 1.131 2.688 2.029", "H 1.929 -1.238 0.804", "H -1.873 -2.051 -2.482", "H -0.639 -1.299 -1.879", "H -0.050 -1.501 1.894", "H -0.895 -1.494 3.206", "H -1.842 -1.204 1.200", "H -1.289 0.167 0.331"], "intermediate 3": ["N 2.443 0.703 -0.496", "Si 1.283 -0.996 -0.567", "O 0.080 0.026 -1.137", "Si 1.480 -1.311 1.760", "H 2.306 -1.503 -1.516", "F 0.321 -2.424 -0.709", "O -3.288 0.853 0.545", "O -0.789 2.008 0.539", "O -2.485 -0.847 -1.459", "H 3.399 0.501 -0.185", "H 2.521 1.122 -1.428", "H -0.802 -0.397 -1.297", "H 2.160 -2.602 2.068", "H 2.233 -0.236 2.466", "H 0.121 -1.378 2.369", "H 2.077 1.434 0.123", "H -3.962 1.491 0.263", "H -0.418 1.362 -0.111", "H -0.744 2.869 0.096", "H -2.444 1.368 0.583", "H -2.866 -0.284 -0.739", "H -2.629 -1.760 -1.169"]}, "run_times": ["search by a learned potential (OrbMol-v2) plus a model of solvation, 4 runs (11 to 22 atoms): 76 to 1,153 s each on 16 vCPUs (AMD EPYC).", "convergence of saddles, with the descents to their ends, by B3LYP-D4 in C-PCM water, in PySCF, 6 runs (22 atoms): 217 to 453 s each on 8 vCPUs (AMD EPYC, Intel Xeon).", "relaxation of the lowest candidates by B3LYP-D4 in C-PCM water, in PySCF, 5 runs (22 atoms): 197 to 310 s each on 8 vCPUs (AMD EPYC, Intel Xeon).", "vibrations by B3LYP-D4 in C-PCM water, in PySCF, 9 runs (22 atoms): 290 to 474 s each on 16 vCPUs (AMD EPYC, Intel Xeon).", "def2-TZVPD single points in PySCF, in four functionals in SMD water, and in ωB97M-V also in C-PCM and a vacuum, 15 runs (2 to 22 atoms): 5 to 548 s each on 4 vCPUs (AMD EPYC, Intel Xeon).", "relaxation of the lowest candidates by B3LYP-D4 in C-PCM water, in PySCF, 5 runs (2 to 11 atoms): 12 to 117 s each on 4 vCPUs (AMD EPYC).", "vibrations by B3LYP-D4 in C-PCM water, in PySCF, 5 runs (2 to 11 atoms): 4 to 168 s each on 4 vCPUs (AMD EPYC).", "search by a learned potential (OrbMol-v2) plus a model of solvation, 2 runs (2 atoms): 11 to 13 s each on 4 vCPUs (AMD EPYC)."]}